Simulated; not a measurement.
{"formula": "Ba2ZnBiAs", "space_group": "Cmc2_1", "property": "optical response and colour of a metal", "method": {"name": "r²SCAN+rVV10", "program": "dft", "known_error": "In our tests on 21 metals, its reflectance near 633 nm missed the measured one by 4 percentage points in the median, but by 19 to 28 in copper, TiN and AuAl₂, and in an earlier test by 38 in VN."}, "notes": ["The spectrum is that of independent particles, without local fields or spin–orbit coupling. The free electrons' damping isn't calculated, but taken as 0.1 eV. The transitions between bands are smeared by 0.1 eV, and their lifetimes, which would smooth peaks and dips, are left out.", "A reflectance is a flat surface's at normal incidence, and the colour is that of its mirror reflection in daylight. They and ε are means over polarisations. The film is free-standing and has that mean ε, and the sunlight is AM1.5G. The sphere is far smaller than the wavelength, and a value for a range is a mean over photon energy."], "caution": "Some of these results are doubtful; see the notes after them.", "values": {"unscreened_plasma_energy_of_free_electrons_eV": null, "polarisation_of_plasmon_and_onset": "none, as they are those of the mean ε", "lowest_plasmon_eV": null, "interband_onset_eV": null, "reflectance_percent": {"450 nm": 43, "550 nm": 42, "633 nm": 40, "650 nm": 40}, "permittivity_at_633_nm": {"ε1": 16, "ε2": 9.4}, "interband_ε2": {"0.5 eV": 1.9, "0.75 eV": 2.9, "1 eV": 3.4, "1.25 eV": 3.9, "1.5 eV": 4.8, "2 eV": 10, "3 eV": 15, "5 eV": 7.4}, "colour_CIELAB": {"L*": 71, "a*": -2, "b*": -1, "C*": 2}, "sunlight_absorbed_by_an_opaque_piece_percent": 62, "daylight_through_a_10_nm_film_percent": 30, "width_of_hyperbolic_range_eV": 0.0, "absorption_of_a_small_sphere_in_water_um2_per_um3": {"400 to 700 nm": 9.5, "700 to 1350 nm": 1.9}, "mean_interband_ε2_from_800_to_2500_nm": 3.5}, "structure": {"cell": {"a": 4.634, "b": 17.322, "c": 8.446}, "sites": [["Ba", "4a", 0, 0.0349, 0], ["Ba", "4a", 0, 0.225, 0.3626], ["Zn", "4a", 0, 0.4074, 0.1479], ["Bi", "4a", 0, 0.4266, 0.7958], ["As", "4a", 0, 0.1576, 0.7189]], "relaxed_in": "r²SCAN+rVV10", "starting_structure": "a calculated one from the Open Quantum Materials Database"}, "ground_state": {"method": "r²SCAN+rVV10", "program": "dft", "energy_above_hull_meV_per_atom": 62, "magnetic_order": "none"}, "notes_on_the_results": {"notes": ["In this method it is a semimetal, whose few free carriers depend on how the Fermi level is smeared. Their plasma energy comes out about 0.3 eV (0.3 along a, 0.3 along b and 0.2 along c), which is too rough to count as a value, and the plasmon gets none either.", "Up to 8 eV, the mean ε₂ of the transitions between bands has a local peak of 16 at 3.0 eV. It is already over 1 at 0.3 eV, the lowest energy that is looked at, so no onset is given.", "At 633 nm, depending on the polarisation, it reflects 38% along a, 41% along b and 43% along c, a contrast of 6 points by the unrounded values.", "The absorption of a small sphere of it in water has no strong, clear peak between 0.5 and 5 eV, but rises to 68 μm² per μm³ by 5 eV. The sphere's plasmon needs ε₁ near −3.5 and a small ε₂.", "From 3.16 eV to 4.45 eV, ε₁ is negative for one polarisation and positive for another, and that is the widest of several such stretches. But to count as hyperbolic it has to be larger in size than ε₂ in both, and no such range is 0.05 eV wide. Within that stretch it comes nearest at 3.96 eV, where ε is −1.9 + 9.5i along a, 1.5 + 7.9i along b and −0.44 + 6.9i along c.", "The remaining notes are on the crystal's structure and ground state.", "The ground state's bands, in r²SCAN+rVV10, touch or overlap only slightly, and that functional can close a real gap."]}, "run_times": {"this_property": ["r²SCAN+rVV10 single point with independent-particle optics (10 atoms, 192 k-points, 96-point k-mesh for the optics, 173 bands, k·p interpolation between the k-points): 2.8 min on 4 vCPUs (AMD EPYC)."]}}